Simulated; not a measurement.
{"molecule": "TiF(OH)3", "what": "How fluorotrihydroxotitanium ionises, takes up an electron and breaks into ions, in the gas", "formula": "H3FO3Ti", "ligands": {"OH": "hydroxo"}, "about": "Each species is calculated as one molecule in vacuum, in its lowest form found. Molecules are chosen to fill series, and some have never been made.", "series": ["The ions of MF(OH)3, in the gas", "The ions of Ti(OH)3X, in the gas", "The ions of TiF₄₋ₙ(OH)ₙ, in the gas", "The ions of TiF(OH)ₙ, in the gas", "Ions by the loss of F from MF(OH)3, in the gas", "Ions by the loss of X from Ti(OH)3X, in the gas", "Ions by the loss of F from TiF₄₋ₙ(OH)ₙ, in the gas", "Ions by the loss of F from TiF(OH)ₙ, in the gas", "Ions by the loss of OH from MF(OH)3, in the gas", "Ions by the loss of OH from Ti(OH)3X, in the gas", "Ions by the loss of OH from TiF₄₋ₙ(OH)ₙ, in the gas", "Ions by the loss of OH from TiF(OH)ₙ, in the gas"], "method": {"program": "PySCF 2.15.1, with density fitting. Our own code converges most of its orbitals, by direct minimisation, moves the atoms, and does some of its sums in a faster order.", "structures": "Relaxed in ωB97X-D3(BJ) and def2-TZVP (def2-SVP on C and H past 12 atoms), with core potentials beyond Kr, and with diffuse s and p functions for an anion. Differences of its forces gave the harmonic vibrations. Hirshfeld's charges and spins rest on spherical, spin-restricted Hartree–Fock atoms in their ground configurations, with fractional fillings.", "search": "A neutral's shapes, conformers and spins were searched with the learned potential OrbMol-v2, and then with DFT. Each ion was relaxed in its likely spins, first in def2-SVP, from the neutral's structure, from forms that the potential proposed and, with up to 8 atoms, from stretched and bent ones. It's the lowest form that any start reached, even if its bonds changed. Other isomers weren't searched for, and may lie lower.", "energies": "Differences of single points on those structures, with all electrons and scalar relativity (X2C), in x2c-TZVPPall with diffuse s, p and d functions (on H, x2c-TZVPall with a diffuse s). Each electronic state is the lowest found in ωB97X-D3(BJ), and the other methods start from it. Open shells are unrestricted, and so is a singlet where that was found to lower it. The main method is ωB97M-V, whose VV10 term is added after convergence, and B2GP-PLYP is a double hybrid. Each species has the spin that is lowest in ωB97M-V, unless all three other functionals put another lower. PBE0, and r²SCAN more so, tend to spread a hole or an extra electron too widely, which makes such ions too stable. An anion counts only if it holds its electron, in ωB97M-V and at its own structure, since the energy of one that doesn't depends on the basis.", "CCSD(T)": "On BHandHLYP's determinant of the same state, in x2c-QZVPPall with diffuse s to f functions (on H, x2c-TZVPPall with diffuse s and p). The empty orbitals are cut to the natural ones with fillings over about 10⁻⁴, and MP2 adds the rest. The valence is correlated, with the outer core of groups 1 to 12 and the filled d shell of groups 13 and 14. It isn't extrapolated to a complete basis.", "shared_terms": "Every method's value includes the same spin–orbit shift, from two-component X2C with Boettger's screening, in a split-valence basis, with 30% exact and 70% non-collinear Slater exchange, whose spin part is scaled where a transition metal's spin would otherwise change. In tests that scaling itself lowered a state by up to 0.14 eV (2% of an ionisation energy), and which states had it isn't recorded. The shift can also miss much of a degenerate level's lowering, which matters most in small radicals of heavy metals. Adiabatic values and thresholds are for 0 K, with the same unscaled zero-point energies. Vertical ones have none. An affinity is positive where the anion lies below the neutral.", "neutrals_whose_search_was_refined_in_PBE0-D3(BJ)_in_dft": ["TiF(OH)3", "Ti(OH)3", "TiF(OH)2", "OH"]}, "checks_against_measurements": ["On 24 measured vertical ionisation energies of transition metals' compounds (d⁰ and d¹⁰ halides and oxides, metallocenes and two carbonyls), ωB97M-V is off by a mean of 0.22 eV (2.3%), which passes the limit of 5% that was set beforehand, as do its trends. It had no case like this one, so this counts as unchecked.", "On 23 measured adiabatic ionisation energies of transition metals' compounds (small oxides, carbonyls, Cp compounds and three monofluorides), ωB97M-V is off by a mean of 0.22 eV (2.9%), which passes the limit of 5% that was set beforehand, as do its trends. It had no case like this one, so this counts as unchecked.", "On 36 measured adiabatic electron affinities of transition metals' compounds (mostly oxides and carbonyls, with only two halides), ωB97M-V is off by a mean of 0.20 eV (9.8%), which passes the limit of 12% that was set beforehand, as do its trends. It had no case like this one, so this counts as unchecked.", "On 14 measured vertical detachment energies (two thirds of them of metal halides' closed-shell anions), ωB97M-V is off by a mean of 0.13 eV (2.7%), but that is too few to judge. It gave no value for 1 more. Its mean signed error is -2.0%, and its largest is 0.22 eV. Its differences between related molecules are 17% off, and 5 of the 5 that are clearly not zero have the right sign. The other methods' mean errors are PBE0-D3(BJ) 11.1% on 14, r²SCAN-D4 15.0% on 14, B2GP-PLYP-D3(BJ) 5.4% on 14, CCSD(T) 1.2% on 14.", "On 16 measured thresholds of dissociative ionisation (of halomethanes, three hydrides and three carbonyls), ωB97M-V is off by a mean of 0.25 eV (2.1%), which passes the limit of 3% that was set beforehand, as do its trends. It had no case like this one, so this counts as unchecked.", "Vertical affinities and the other thresholds have no check of their own."], "check_of_the_search": "120 of these molecules, of up to 25 atoms, were drawn at random and calculated again from other starts, with twice the search. Of 63 main-group ones, 59 kept their ionisation energies and adiabatic affinity within 0.05 eV (about 0.5% of an ionisation energy), and in 1 a value changed by over 0.2 eV or only one search found the ion. Of 57 with a transition metal, 54 kept their ionisation energies and adiabatic affinity within 0.05 eV (about 0.5% of an ionisation energy), and in none a value changed by over 0.2 eV or only one search found the ion.", "check_in_a_second_code": "Psi4 1.11 repeated ωB97M-V's single points for 56 small molecules drawn at random, from its own first guess and with no search for the electronic state. Of 99 adiabatic ionisation energies and affinities, 88 agree within 0.02 eV (about 0.2% of an ionisation energy, or 1% of an affinity), and 9 differ by over 0.1 eV. In 8 of those Psi4's total energies are the higher, as they would be if it stopped in a higher state. The median difference is 0.3 meV. ", "doubts": ["Some of these results are doubtful; see the notes after them."], "ionisation": {"vertical_ionisation_energy": {"eV": {"ωB97M-V": 12.08, "PBE0-D3(BJ)": 11.68, "r²SCAN-D4": 11.33, "B2GP-PLYP-D3(BJ)": 12.05, "CCSD(T)": 12.13}, "agreement": "They agree on its sign, and span 0.80 eV (7% of ωB97M-V's).", "of_which_eV": {"spin–orbit": 0.0}}, "adiabatic_ionisation_energy": {"eV": {"ωB97M-V": 10.85, "PBE0-D3(BJ)": 10.76, "r²SCAN-D4": 10.71, "B2GP-PLYP-D3(BJ)": 10.84, "CCSD(T)": 10.91}, "agreement": "They agree on its sign, and span 0.20 eV (2% of ωB97M-V's).", "of_which_eV": {"zero-point": -0.05, "spin–orbit": 0.0}}, "the_ion's_relaxation_from_the_neutral's_structure_in_ωB97M-V_eV": -1.18, "the_orbital_that_is_emptied_in_ωB97M-V": {"percent_on": {"O 2p": 95}, "rms_radius_Å": 1.9, "without_that_electron_it_is_a": "doublet"}}, "attachment": {"adiabatic_electron_affinity": {"eV": {"ωB97M-V": 0.75, "PBE0-D3(BJ)": 0.56, "r²SCAN-D4": 0.24, "B2GP-PLYP-D3(BJ)": 0.58, "CCSD(T)": 0.62}, "agreement": "They agree on its sign, and span 0.51 eV (68% of ωB97M-V's).", "of_which_eV": {"zero-point": 0.03, "spin–orbit": 0.0}}, "anion's_vertical_detachment_energy": {"eV": {"ωB97M-V": 1.66, "PBE0-D3(BJ)": 1.47, "r²SCAN-D4": 1.01, "B2GP-PLYP-D3(BJ)": 1.42, "CCSD(T)": 1.5}, "agreement": "They agree on its sign, and span 0.65 eV (39% of ωB97M-V's).", "of_which_eV": {"spin–orbit": 0.0}}, "the_extra_electron's_orbital_in_the_relaxed_anion_in_ωB97M-V": {"percent_on": {"Ti 3d": 77, "O 2p": 6, "beyond the free atoms' filled and partly filled shells": 10}, "rms_radius_Å": 1.1, "without_that_electron_it_is_a": "singlet"}, "notes": ["At the neutral's structure, TiF(OH)3⁻ isn't bound in these calculations, so no vertical affinity is given.", "With its dipole of 3.5 D in ωB97M-V, the neutral may hold an electron very weakly at its own structure, farther out than these bases reach."]}, "breaking": {"a_threshold_is": "The least energy that an electron has to bring, for two parts at rest in their lowest forms. An ion can appear later than that, since no barrier or rate of breaking is calculated, and attachment happens only at the molecule's resonances, which aren't calculated either. A negative threshold means that the step gives out energy. To break a bond into neutrals or an ion pair, an electron usually has to excite the molecule first, which can take several eV more than the energy given. Only the breaks that are listed were calculated, and another, such as one within a ligand or the loss of H2 or HX, may need less.", "breaks": [{"parts": [{"species": "Ti(OH)3", "name": "trihydroxotitanium", "spins": {"Ti(OH)3": "doublet", "Ti(OH)3⁺": "singlet", "Ti(OH)3⁻": "singlet"}, "in_ωB97M-V_eV": {"adiabatic ionisation energy": 7.46, "adiabatic electron affinity": 0.18}}, {"species": "F", "name": "fluorine atom", "spins": {"F": "doublet", "F⁺": "triplet", "F⁻": "singlet"}, "in_ωB97M-V_eV": {"adiabatic ionisation energy": 17.43, "adiabatic electron affinity": 3.34}}], "thresholds": [{"bond dissociation energy at 0 K": "TiF(OH)3 → Ti(OH)3 + F", "eV": {"ωB97M-V": 5.65, "PBE0-D3(BJ)": 5.68, "r²SCAN-D4": 6.06, "B2GP-PLYP-D3(BJ)": 5.8, "CCSD(T)": 5.84}, "agreement": "They agree on its sign, and span 0.41 eV (7% of ωB97M-V's).", "of_which_eV": {"zero-point": -0.09, "spin–orbit": 0.0}}, {"dissociative ionisation": "e⁻ + TiF(OH)3 → Ti(OH)3⁺ + F + 2 e⁻", "eV": {"ωB97M-V": 13.11, "PBE0-D3(BJ)": 13.02, "r²SCAN-D4": 13.19, "B2GP-PLYP-D3(BJ)": 13.08, "CCSD(T)": 13.21}, "agreement": "They agree on its sign, and span 0.19 eV (1% of ωB97M-V's).", "of_which_eV": {"zero-point": -0.04, "spin–orbit": 0.0}, "dissociation_energy_of_TiF(OH)3⁺_into_these_in_ωB97M-V_eV": 2.26}, {"dissociative ionisation": "e⁻ + TiF(OH)3 → Ti(OH)3 + F⁺ + 2 e⁻", "eV": {"ωB97M-V": 23.08, "PBE0-D3(BJ)": 23.11, "r²SCAN-D4": 23.58, "B2GP-PLYP-D3(BJ)": 23.17, "CCSD(T)": 23.17}, "agreement": "They agree on its sign, and span 0.50 eV (2% of ωB97M-V's).", "of_which_eV": {"zero-point": -0.09, "spin–orbit": 0.0}, "dissociation_energy_of_TiF(OH)3⁺_into_these_in_ωB97M-V_eV": 12.23}, {"dissociative attachment": "e⁻ + TiF(OH)3 → Ti(OH)3⁻ + F", "eV": {"ωB97M-V": 5.47, "PBE0-D3(BJ)": 5.62, "r²SCAN-D4": 5.94, "B2GP-PLYP-D3(BJ)": 5.62, "CCSD(T)": 5.54}, "agreement": "They agree on its sign, and span 0.47 eV (9% of ωB97M-V's).", "of_which_eV": {"zero-point": -0.17, "spin–orbit": 0.0}, "dissociation_energy_of_TiF(OH)3⁻_into_these_in_ωB97M-V_eV": 6.22}, {"dissociative attachment": "e⁻ + TiF(OH)3 → Ti(OH)3 + F⁻", "eV": {"ωB97M-V": 2.32, "PBE0-D3(BJ)": 2.46, "r²SCAN-D4": 2.77, "B2GP-PLYP-D3(BJ)": 2.45, "CCSD(T)": 2.5}, "agreement": "They agree on its sign, and span 0.45 eV (19% of ωB97M-V's).", "of_which_eV": {"zero-point": -0.09, "spin–orbit": 0.0}, "dissociation_energy_of_TiF(OH)3⁻_into_these_in_ωB97M-V_eV": 3.06}, {"ion pair": "e⁻ + TiF(OH)3 → Ti(OH)3⁺ + F⁻ + e⁻", "eV": {"ωB97M-V": 9.78, "PBE0-D3(BJ)": 9.8, "r²SCAN-D4": 9.9, "B2GP-PLYP-D3(BJ)": 9.73, "CCSD(T)": 9.87}, "agreement": "They agree on its sign, and span 0.17 eV (2% of ωB97M-V's).", "of_which_eV": {"zero-point": -0.04, "spin–orbit": 0.0}}]}, {"parts": [{"species": "TiF(OH)2", "name": "fluorodihydroxotitanium", "spins": {"TiF(OH)2": "doublet", "TiF(OH)2⁺": "singlet", "TiF(OH)2⁻": "singlet"}, "in_ωB97M-V_eV": {"adiabatic ionisation energy": 8.06, "adiabatic electron affinity": 0.41}}, {"species": "OH", "name": "hydroxyl radical", "spins": {"OH": "doublet", "OH⁺": "triplet", "OH⁻": "singlet"}, "in_ωB97M-V_eV": {"adiabatic ionisation energy": 12.98, "adiabatic electron affinity": 1.7}}], "thresholds": [{"bond dissociation energy at 0 K": "TiF(OH)3 → TiF(OH)2 + OH", "eV": {"ωB97M-V": 4.37, "PBE0-D3(BJ)": 4.41, "r²SCAN-D4": 4.7, "B2GP-PLYP-D3(BJ)": 4.54, "CCSD(T)": 4.59}, "agreement": "They agree on its sign, and span 0.33 eV (8% of ωB97M-V's).", "of_which_eV": {"zero-point": -0.15, "spin–orbit": 0.0}}, {"dissociative ionisation": "e⁻ + TiF(OH)3 → TiF(OH)2⁺ + OH + 2 e⁻", "eV": {"ωB97M-V": 12.43, "PBE0-D3(BJ)": 12.34, "r²SCAN-D4": 12.39, "B2GP-PLYP-D3(BJ)": 12.43, "CCSD(T)": 12.56}, "agreement": "They agree on its sign, and span 0.22 eV (2% of ωB97M-V's).", "of_which_eV": {"zero-point": -0.12, "spin–orbit": 0.0}, "dissociation_energy_of_TiF(OH)3⁺_into_these_in_ωB97M-V_eV": 1.57}, {"dissociative ionisation": "e⁻ + TiF(OH)3 → TiF(OH)2 + OH⁺ + 2 e⁻", "eV": {"ωB97M-V": 17.34, "PBE0-D3(BJ)": 17.36, "r²SCAN-D4": 17.7, "B2GP-PLYP-D3(BJ)": 17.47, "CCSD(T)": 17.52}, "agreement": "They agree on its sign, and span 0.36 eV (2% of ωB97M-V's).", "of_which_eV": {"zero-point": -0.19, "spin–orbit": 0.0}, "dissociation_energy_of_TiF(OH)3⁺_into_these_in_ωB97M-V_eV": 6.49}, {"dissociative attachment": "e⁻ + TiF(OH)3 → TiF(OH)2⁻ + OH", "eV": {"ωB97M-V": 3.96, "PBE0-D3(BJ)": 4.11, "r²SCAN-D4": 4.36, "B2GP-PLYP-D3(BJ)": 4.2, "CCSD(T)": 4.18}, "agreement": "They agree on its sign, and span 0.40 eV (10% of ωB97M-V's).", "of_which_eV": {"zero-point": -0.2, "spin–orbit": 0.0}, "dissociation_energy_of_TiF(OH)3⁻_into_these_in_ωB97M-V_eV": 4.71}, {"dissociative attachment": "e⁻ + TiF(OH)3 → TiF(OH)2 + OH⁻", "eV": {"ωB97M-V": 2.66, "PBE0-D3(BJ)": 2.83, "r²SCAN-D4": 3.09, "B2GP-PLYP-D3(BJ)": 2.8, "CCSD(T)": 2.81}, "agreement": "They agree on its sign, and span 0.43 eV (16% of ωB97M-V's).", "of_which_eV": {"zero-point": -0.15, "spin–orbit": 0.0}, "dissociation_energy_of_TiF(OH)3⁻_into_these_in_ωB97M-V_eV": 3.41}, {"ion pair": "e⁻ + TiF(OH)3 → TiF(OH)2⁺ + OH⁻ + e⁻", "eV": {"ωB97M-V": 10.72, "PBE0-D3(BJ)": 10.77, "r²SCAN-D4": 10.78, "B2GP-PLYP-D3(BJ)": 10.69, "CCSD(T)": 10.78}, "agreement": "They agree on its sign, and span 0.09 eV (1% of ωB97M-V's).", "of_which_eV": {"zero-point": -0.12, "spin–orbit": 0.0}}]}], "notes": ["In ωB97M-V the lowest dissociative ionisation here is e⁻ + TiF(OH)3 → TiF(OH)2⁺ + OH + 2 e⁻, at 12.43 eV. It's the lowest in the other methods too.", "In ωB97M-V the lowest dissociative attachment here is e⁻ + TiF(OH)3 → Ti(OH)3 + F⁻, at 2.32 eV. It's the lowest in the other methods too."]}, "structures": [{"species": "TiF(OH)3", "spin": "singlet", "in_ωB97X-D3(BJ)": {"parts": [{"part": "Ti", "count": 1, "Hirshfeld_charge_e": 0.72}, {"part": "F", "count": 1, "distances_Å": {"Ti–F": 1.775}, "Hirshfeld_charge_e": -0.26}, {"part": "OH", "count": 3, "distances_Å": {"Ti–O": 1.792}, "Hirshfeld_charge_e": -0.16}], "angles_degrees": {"F–Ti–O": [109, 110], "O–Ti–O": [109]}, "zero_point_energy_eV": 1.115, "harmonic_wavenumbers_cm⁻¹": "172 172 188 198 205 251 253 303 443 445 446 715 788 795 796 3935 3936 3942", "atoms_Å": "Ti 0.000 0.000 0.000; F 0.589 -0.382 1.630; O -1.770 0.269 0.053; H -2.506 -0.177 -0.371; O 0.809 1.482 -0.600; H 0.473 2.340 -0.863; O 0.364 -1.366 -1.101; H 0.914 -1.435 -1.883"}}, {"species": "TiF(OH)3⁺", "spin": "doublet", "⟨S²⟩_in_ωB97M-V": 0.75, "starts_relaxed": {"by the learned potential": 32, "by DFT": 9}, "in_ωB97X-D3(BJ)": {"parts": [{"part": "Ti", "count": 1, "Hirshfeld_charge_e": 0.88, "Hirshfeld_spin": 0.0}, {"part": "F", "count": 1, "distances_Å": {"Ti–F": 1.73}, "Hirshfeld_charge_e": -0.18, "Hirshfeld_spin": 0.0}, {"part": "OH", "count": 2, "distances_Å": {"Ti–O": 1.725}, "Hirshfeld_charge_e": -0.02, "Hirshfeld_spin": 0.03}, {"part": "OH", "count": 1, "distances_Å": {"Ti–O": 2.108}, "Hirshfeld_charge_e": 0.34, "Hirshfeld_spin": 0.95}], "angles_degrees": {"F–Ti–O": [104, 113, 114], "O–Ti–O": [101, 104, 118]}, "zero_point_energy_eV": 1.068, "harmonic_wavenumbers_cm⁻¹": "22 85 116 148 203 222 246 309 397 451 500 537 798 895 923 3634 3862 3876", "atoms_Å": "Ti 0.000 0.000 0.000; F 0.835 0.323 1.481; O -1.698 -0.227 0.206; H -2.579 -0.615 0.176; O 0.058 1.849 -1.011; H 0.404 2.698 -0.655; O 0.828 -1.077 -1.058; H 1.144 -1.822 -1.581"}}, {"species": "TiF(OH)3⁻", "spin": "doublet", "⟨S²⟩_in_ωB97M-V": 0.75, "starts_relaxed": {"by the learned potential": 32, "by DFT": 9}, "in_ωB97X-D3(BJ)": {"parts": [{"part": "Ti", "count": 1, "Hirshfeld_charge_e": 0.41, "Hirshfeld_spin": 0.9}, {"part": "F", "count": 1, "distances_Å": {"Ti–F": 1.878}, "Hirshfeld_charge_e": -0.37, "Hirshfeld_spin": 0.01}, {"part": "OH", "count": 2, "distances_Å": {"Ti–O": 1.931}, "Hirshfeld_charge_e": -0.35, "Hirshfeld_spin": 0.03}, {"part": "OH", "count": 1, "distances_Å": {"Ti–O": 1.918}, "Hirshfeld_charge_e": -0.34, "Hirshfeld_spin": 0.02}], "angles_degrees": {"F–Ti–O": [108, 110, 117], "O–Ti–O": [105, 106, 109]}, "zero_point_energy_eV": 1.081, "harmonic_wavenumbers_cm⁻¹": "83 129 137 161 177 265 313 379 544 566 571 588 615 622 640 3874 3883 3894", "atoms_Å": "Ti 0.000 0.000 0.000; F 0.678 -0.764 1.576; O -1.912 0.232 0.134; H -2.434 -0.361 -0.412; O 0.796 1.642 -0.590; H 0.524 2.018 -1.431; O 0.250 -1.261 -1.447; H 1.148 -1.433 -1.741"}}], "notes_on_the_results": {"doubts": ["CCSD(T) is unsure, since its triples move it by 0.61 eV for the anion's vertical detachment energy.", "In the reference determinant of CCSD(T), TiF(OH)2⁻ is a mixture of spins (⟨S²⟩ is 0.47, against 0.00 for a pure singlet), which makes CCSD(T) less sure."]}, "run_times": ["ωB97X-D3(BJ) relaxations of a neutral species, with its vibrations, and its single points in four functionals and with spin–orbit coupling, and its ions at that structure, its Hartree–Fock orbitals and its dipole in small fields, in PySCF, 5 runs (1 to 8 atoms): 14 to 858 s each on 4 vCPUs (AMD EPYC).", "CCSD(T) in a quadruple-zeta basis, in PySCF, 16 runs (6 to 8 atoms): 57 to 2,521 s each on 16 vCPUs (AMD EPYC, Intel Xeon).", "search over the ions' shapes, conformers and spins, with the learned potential OrbMol-v2, 3 runs (6 to 8 atoms): 39 to 51 s each on 4 vCPUs (AMD EPYC, Intel Xeon).", "ωB97X-D3(BJ) relaxations of a cation, with its vibrations, and its single points in four functionals and with spin–orbit coupling, in PySCF, 5 runs (1 to 8 atoms): 10 to 1,288 s each on 4 vCPUs (AMD EPYC, Intel Xeon).", "ωB97X-D3(BJ) relaxations of an anion, with its vibrations, and its single points in four functionals and with spin–orbit coupling, in PySCF, 5 runs (1 to 8 atoms): 13 to 1,444 s each on 4 vCPUs (AMD EPYC).", "CCSD(T) in a quadruple-zeta basis, in PySCF, 6 runs (1 to 2 atoms): 7 to 8 s each on 4 vCPUs (AMD EPYC)."]}